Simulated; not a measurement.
{"material": "amorphous SiO₂/largely crystalline HfO₂ with an oxide layer of 75% Ac and 25% Lu", "family": "dipole layers between amorphous silica and largely crystalline hafnia", "design": {"dopant": "Ac", "codopant": "Lu", "share": 25}, "added_cations_1e14_per_cm2": {"Ac": 5.44, "Lu": 1.81}, "method": "Learned potentials made this structure. NEP89 quenched the two films, and PET-MAD relaxed them, and then, with every mass set to 25 u, melted the middle of the stack at 5000 K, held it at 3200 K for 4.5 ps, cooled it to 1400 K in 9 ps and then to 100 K, and relaxed it. r²SCAN at 500 eV (PAW, Γ point, dipole correction) then relaxed it for up to 12 steps, towards 0.12 eV/Å. Atoms tagged 0 stayed where the potentials put them, and those tagged 2 moved as one body. The undoped stacks' and crystalline oxides' values were calculated beforehand in the DFT code, with the same PAW files. A threshold shift is the vacuum step of a blank, which is the same stack with a layer of HfO₂, less this stack's.", "check_against_measurements": "This method missed its check: for six elements, differences between mean shifts were 0.32 V off, where 0.25 was allowed and predicting no change gives 0.44. That supports a large change's direction, and not its size. The other quantities are unchecked. No measured shift was compared for Ac. No measured shift was compared for Lu.", "limits": "There is no silicon channel, gate metal or fixed charge, and the layer was put at the interface by hand. The potentials have no explicit long-range electrostatics. PET-MAD's energies favour large dipoles more than r²SCAN's do, so it probably exaggerates differences between layers. The slab's free faces can set its gap. The melt's height is fixed by an assumed volume for each oxide, which the added thickness mostly repeats.", "note": "This is one small glass. Its step scatters from glass to glass by 0.6 to 1.2 V, depending on the layer, so only the mean of many is a prediction. A state's shares are as the DFT code divides it among the atoms, and another division would give other shares.", "zero_of_the_shifts": "The blank only adds HfO₂ to HfO₂, which should shift nothing, yet its vacuum step lies 0.26 ± 0.05 V from that of the stack with no layer, for an unknown cause. So the zero of these shifts is unsure by about that much, and those from the blank were mostly more negative than the measured ones.", "threshold_shift_of_all_cells_V": {"mean": -0.499, "standard_error": 0.071, "cells": 128, "mean_from_the_stack_with_no_layer": -0.234}, "r2SCAN": {"vacuum_step_hafnia_less_silica_eV": -1.023, "slab_gap_eV": 4.097, "highest_filled_state_shares": {"Si": 0.01, "O": 0.92, "Hf": 0.01, "Ac": 0.05, "Lu": 0.01}, "lowest_empty_state_shares": {"Si": 0.01, "O": 0.46, "Hf": 0.51, "Ac": 0.02, "Lu": 0.0}, "threshold_shift_V": -0.603, "largest_force_left_eV_per_angstrom": 0.391, "dopants": {"Ac": {"effective_coordination_number": 6.03, "oxygen_bond_angstrom": 2.573, "share_of_its_oxygens_on_Si": 0.54, "share_of_its_oxygens_on_Hf": 0.61}, "Lu": {"effective_coordination_number": 4.28, "oxygen_bond_angstrom": 2.161, "share_of_its_oxygens_on_Si": 0.7, "share_of_its_oxygens_on_Hf": 0.6}}, "Si_O_Si_bridges": 39, "oxygens_on_one_Si": 18, "O_O_bonds": 0}, "structure_from_the_learned_potentials": {"cell_angstrom": [10.5, 10.5, 30.0], "elements": "Si Si O O Si O O Si O Si Si Si O O O O Si Si O O O O Si O O O O O Si O Si O O O O O Si O Si O Si O O O O O O O O O Si O Si Si Si Si O Si O O O O O Si Si O O O O O O Si O O O O O O Hf O O O O O Hf O O Hf O Hf O O Hf O O O Hf Hf O Hf Hf O O Hf O O O O Hf Hf O Hf Hf Hf O O O O Hf O O O O O O O Hf O Hf Hf O O Hf O O O O Hf Hf Hf O Hf O O Ac Ac O O O O O O Ac Lu O O O Ac O O Ac Ac O Lu", "tags": "10011110111001011101001010100101101010011100011111101000111000010011101011221221211222222111112112122221121222212121111222111111212221212121112211111111111111111111", "positions_angstrom": [[8.094, 5.484, 14.19], [10.06, 7.42, 6.477], [2.42, 7.739, 7.616], [3.822, 7.66, 9.736], [9.369, 3.545, 15.956], [0.632, 3.506, 9.631], [6.144, 6.144, 9.707], [6.4, 3.985, 7.024], [6.249, 8.074, 13.673], [2.619, 2.965, 13.332], [8.03, 2.68, 11.479], [7.18, 6.887, 6.171], [9.618, 8.591, 7.529], [5.054, 9.999, 18.689], [2.889, 2.609, 8.54], [0.626, 9.552, 10.122], [0.441, 3.854, 11.192], [7.315, 5.025, 9.658], [6.654, 5.325, 6.081], [0.261, 5.477, 11.543], [2.307, 5.9, 5.82], [6.117, 7.909, 5.44], [4.632, 6.332, 10.286], [0.992, 3.598, 7.014], [4.102, 4.762, 10.084], [8.722, 7.001, 5.611], [9.555, 7.928, 11.417], [6.251, 1.048, 8.587], [8.091, 9.01, 7.894], [6.655, 4.72, 14.205], [3.432, 8.661, 8.466], [2.382, 0.859, 10.698], [2.416, 4.065, 14.48], [0.709, 1.144, 8.461], [8.077, 1.343, 10.533], [4.889, 4.062, 7.593], [9.357, 6.329, 11.403], [2.571, 5.163, 8.294], [4.986, 8.916, 6.065], [4.075, 9.192, 12.798], [1.6, 0.181, 9.479], [0.185, 2.638, 16.027], [0.806, 8.001, 5.573], [0.138, 6.085, 7.238], [6.625, 2.439, 6.442], [6.096, 0.877, 14.794], [5.879, 0.116, 11.094], [8.446, 6.036, 12.713], [1.74, 3.437, 12.046], [8.678, 5.814, 10.037], [4.736, 7.769, 13.063], [2.778, 10.134, 8.458], [0.264, 9.065, 11.648], [1.266, 2.675, 8.349], [3.678, 4.028, 8.66], [6.469, 0.862, 6.963], [4.74, 6.669, 11.861], [7.405, 1.028, 15.849], [7.887, 6.619, 15.32], [7.447, 4.266, 8.223], [7.717, 10.283, 6.906], [4.834, 8.659, 7.672], [3.55, 8.438, 5.379], [6.918, 0.377, 9.884], [1.484, 5.181, 7.068], [7.299, 7.582, 7.656], [7.141, 3.854, 10.79], [7.732, 9.528, 9.412], [9.561, 3.164, 11.707], [5.354, 0.035, 6.038], [6.623, 0.862, 17.236], [2.321, 7.546, 6.001], [2.437, 0.469, 20.725], [4.092, 6.944, 14.313], [3.665, 4.205, 24.57], [6.11, 7.7, 24.618], [10.254, 0.7, 19.962], [6.43, 5.948, 22.806], [7.547, 0.7, 23.086], [4.699, 7.641, 19.519], [3.709, 5.945, 22.61], [2.559, 0.851, 16.809], [4.963, 0.667, 20.845], [8.964, 9.447, 22.609], [7.547, 4.199, 23.092], [8.918, 7.7, 24.567], [3.664, 0.701, 24.561], [2.298, 7.697, 23.088], [6.105, 0.695, 24.611], [3.542, 2.255, 20.434], [4.905, 3.056, 15.968], [0.138, 5.272, 20.049], [9.15, 9.501, 20.487], [2.786, 5.622, 18.626], [8.911, 0.702, 24.562], [7.682, 9.71, 19.178], [5.872, 7.318, 15.656], [10.212, 5.948, 24.195], [2.141, 2.284, 18.936], [2.298, 4.199, 23.092], [4.963, 9.446, 24.189], [6.429, 2.45, 22.804], [1.184, 9.448, 22.808], [1.997, 5.835, 20.382], [7.814, 0.862, 21.011], [6.109, 4.195, 24.621], [6.973, 8.224, 17.07], [8.957, 2.453, 22.61], [4.961, 5.946, 24.197], [2.295, 0.7, 23.09], [3.708, 2.456, 22.611], [3.356, 7.36, 17.651], [7.55, 7.697, 23.091], [8.877, 6.076, 20.459], [1.179, 5.947, 22.8], [8.112, 4.21, 20.917], [1.829, 6.881, 16.506], [2.406, 7.738, 20.989], [9.048, 2.382, 20.488], [8.916, 4.205, 24.567], [3.711, 9.445, 22.605], [1.178, 2.448, 22.8], [4.991, 6.099, 16.985], [7.676, 7.801, 20.962], [2.631, 4.063, 21.011], [4.381, 8.624, 16.314], [1.451, 0.328, 18.562], [0.13, 9.994, 17.357], [10.21, 9.447, 24.197], [6.577, 7.996, 19.009], [0.86, 7.696, 24.617], [0.854, 0.7, 24.619], [4.96, 2.448, 24.196], [7.554, 6.208, 18.907], [0.858, 4.196, 24.618], [9.921, 7.89, 19.674], [3.667, 7.699, 24.56], [3.782, 9.369, 20.399], [10.209, 2.448, 24.194], [6.377, 0.92, 19.396], [7.857, 2.385, 18.972], [5.805, 2.928, 14.197], [6.434, 9.446, 22.798], [8.957, 5.95, 22.609], [7.677, 9.959, 12.93], [2.568, 3.518, 16.865], [1.459, 8.38, 12.436], [10.017, 10.199, 12.56], [9.016, 4.497, 17.188], [0.064, 8.258, 14.947], [7.927, 2.605, 15.759], [7.327, 2.193, 12.856], [6.61, 4.181, 17.786], [4.583, 0.16, 16.675], [9.355, 4.514, 14.602], [2.363, 1.394, 13.658], [5.046, 2.619, 19.109], [0.584, 0.149, 14.98], [2.558, 9.114, 18.679], [8.51, 0.05, 15.235], [1.641, 6.675, 14.058], [9.7, 7.677, 16.976], [4.26, 2.777, 12.917], [3.86, 0.577, 12.039]]}, "structure_after_r2SCAN": {"cell_angstrom": [10.5, 10.5, 30.0], "elements": "Si Si O O Si O O Si O Si Si Si O O O O Si Si O O O O Si O O O O O Si O Si O O O O O Si O Si O Si O O O O O O O O O Si O Si Si Si Si O Si O O O O O Si Si O O O O O O Si O O O O O O Hf O O O O O Hf O O Hf O Hf O O Hf O O O Hf Hf O Hf Hf O O Hf O O O O Hf Hf O Hf Hf Hf O O O O Hf O O O O O O O Hf O Hf Hf O O Hf O O O O Hf Hf Hf O Hf O O Ac Ac O O O O O O Ac Lu O O O Ac O O Ac Ac O Lu", "tags": "10011110111001011101001010100101101010011100011111101000111000010011101011221221211222222111112112122221121222212121111222111111212221212121112211111111111111111111", "positions_angstrom": [[8.269, 5.124, 14.095], [10.06, 7.42, 6.477], [2.42, 7.739, 7.616], [3.868, 7.651, 9.727], [9.56, 3.19, 15.821], [0.65, 3.501, 9.612], [6.215, 6.118, 9.766], [6.4, 3.985, 7.024], [6.61, 7.78, 13.628], [2.728, 2.715, 13.269], [8.069, 2.586, 11.461], [7.18, 6.887, 6.171], [9.618, 8.591, 7.529], [4.753, 10.205, 18.624], [2.889, 2.609, 8.54], [0.602, 9.46, 10.027], [0.514, 3.689, 11.203], [7.381, 4.988, 9.679], [6.654, 5.325, 6.081], [0.385, 5.306, 11.56], [2.307, 5.9, 5.82], [6.117, 7.909, 5.44], [4.682, 6.32, 10.289], [0.992, 3.598, 7.014], [4.12, 4.766, 10.072], [8.722, 7.001, 5.611], [9.793, 7.719, 11.489], [6.251, 1.048, 8.587], [8.091, 9.01, 7.894], [6.771, 4.49, 14.304], [3.432, 8.661, 8.466], [2.315, 0.786, 10.696], [2.587, 3.841, 14.401], [0.709, 1.144, 8.461], [8.027, 1.237, 10.541], [4.889, 4.062, 7.593], [9.482, 6.15, 11.399], [2.571, 5.163, 8.294], [4.986, 8.916, 6.065], [4.388, 9.003, 13.123], [1.561, 0.14, 9.458], [0.358, 2.266, 15.881], [0.806, 8.001, 5.573], [0.138, 6.085, 7.238], [6.625, 2.439, 6.442], [6.274, 0.662, 14.72], [5.789, -0.016, 11.044], [8.502, 5.696, 12.598], [1.815, 3.222, 12.012], [8.779, 5.745, 10.002], [5.053, 7.554, 13.19], [2.778, 10.134, 8.458], [0.402, 8.977, 11.596], [1.266, 2.675, 8.349], [3.678, 4.028, 8.66], [6.469, 0.862, 6.963], [4.739, 6.623, 11.877], [7.565, 0.701, 15.796], [8.297, 6.301, 15.181], [7.447, 4.266, 8.223], [7.717, 10.283, 6.906], [4.834, 8.659, 7.672], [3.55, 8.438, 5.379], [6.847, 0.313, 9.881], [1.484, 5.181, 7.068], [7.299, 7.582, 7.656], [7.213, 3.781, 10.767], [7.699, 9.482, 9.406], [9.629, 2.98, 11.65], [5.354, 0.035, 6.038], [6.799, 0.435, 17.179], [2.321, 7.546, 6.001], [2.748, -0.03, 20.766], [4.504, 6.629, 14.401], [4.07, 3.637, 24.518], [6.515, 7.132, 24.566], [10.567, 0.114, 19.883], [6.835, 5.38, 22.754], [7.952, 0.132, 23.034], [5.124, 7.451, 19.351], [4.114, 5.377, 22.558], [2.642, 0.384, 16.611], [5.372, 0.054, 20.894], [9.369, 8.879, 22.557], [7.952, 3.631, 23.04], [9.323, 7.132, 24.515], [4.069, 0.133, 24.509], [2.703, 7.129, 23.036], [6.51, 0.127, 24.559], [3.866, 1.708, 20.337], [4.978, 2.649, 15.967], [0.611, 4.921, 19.912], [9.376, 8.993, 20.395], [3.301, 5.222, 18.603], [9.316, 0.134, 24.51], [7.738, 9.176, 19.246], [6.346, 6.962, 15.661], [10.617, 5.38, 24.143], [2.458, 1.786, 18.857], [2.704, 3.631, 23.04], [5.368, 8.878, 24.138], [6.834, 1.882, 22.752], [1.589, 8.88, 22.756], [2.479, 5.323, 20.34], [8.163, 0.324, 20.971], [6.514, 3.627, 24.57], [7.529, 7.703, 17.103], [9.362, 1.885, 22.558], [5.366, 5.378, 24.146], [2.7, 0.132, 23.038], [4.113, 1.888, 22.559], [3.743, 6.96, 17.524], [7.955, 7.129, 23.04], [9.295, 5.507, 20.415], [1.584, 5.379, 22.749], [8.602, 3.638, 20.883], [2.272, 6.299, 16.392], [2.836, 7.21, 20.95], [9.403, 1.778, 20.412], [9.321, 3.637, 24.516], [4.116, 8.877, 22.553], [1.583, 1.88, 22.748], [5.506, 5.789, 17.036], [8.063, 7.192, 20.94], [2.991, 3.501, 20.954], [4.885, 8.321, 16.376], [1.779, -0.207, 18.405], [0.372, 9.517, 17.307], [10.616, 8.879, 24.145], [7.025, 7.319, 18.966], [1.265, 7.128, 24.566], [1.259, 0.132, 24.567], [5.365, 1.88, 24.145], [7.893, 5.511, 18.968], [1.264, 3.628, 24.566], [10.07, 7.413, 19.477], [4.072, 7.131, 24.508], [4.075, 8.947, 20.342], [10.614, 1.88, 24.143], [6.604, 0.466, 19.34], [8.192, 1.826, 18.916], [5.859, 2.69, 14.178], [6.839, 8.878, 22.746], [9.362, 5.382, 22.557], [7.726, 9.851, 12.831], [2.615, 3.238, 16.818], [1.782, 8.543, 12.281], [10.082, 10.051, 12.497], [9.371, 4.213, 17.03], [0.507, 7.843, 14.839], [8.097, 2.277, 15.801], [7.401, 2.119, 12.851], [6.852, 3.653, 17.765], [4.702, -0.081, 16.535], [9.458, 4.045, 14.407], [2.442, 1.154, 13.605], [5.493, 2.294, 19.319], [0.712, -0.198, 14.924], [2.781, 8.523, 18.594], [8.651, -0.255, 15.135], [2.064, 6.467, 13.841], [10.134, 7.087, 16.877], [4.35, 2.508, 12.849], [3.731, 0.178, 12.069]]}, "run_times": ["melt and quench of 2 cells with the learned potential PET-MAD, 64 runs (164 atoms): 3,224 to 7,169 s each on 4 vCPUs (AMD EPYC, Intel Xeon).", "r²SCAN relaxation, 128 runs (164 atoms): 343 to 2,541 s each on 16 vCPUs (AMD EPYC, Intel Xeon).", "HSE06 single point, 4 runs (164 atoms): 760 to 2,092 s each on 16 vCPUs (AMD EPYC, Intel Xeon)."]}